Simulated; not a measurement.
{"conductor": "NiAl (CsCl type)", "boundary": "Σ9 (221)[1-10] symmetric tilt boundary", "disorientation_deg": 38.9, "guest": "W in place of Al", "series": ["The resistance that guests add to the Σ9 (221)[1-10] symmetric tilt boundary of NiAl (CsCl type)", "The resistance that W adds to conductors' grain boundaries"], "method": "Landauer transmission at zero bias between two semi-infinite perfect crystals, from plane-wave PAW DFT in our DFT code, in r²SCAN, PBEsol and LAK (the meta-GGA of Lebeda, Aschebrock and Kümmel), all on one structure. The junction's potential comes from a slab of 102 atoms, with about 15 Å or more of each crystal, k-points that span 38 Å or more, a Gaussian smearing of 0.1 eV and no search for lower electronic states. Each crystal's potential comes from a bulk run of its own. The plane waves fade out smoothly around 480 eV in r²SCAN, 360 eV in PBEsol and 570 eV in LAK. The conductance per area, G, is averaged over the electrons' energies at 300 K, with the atoms at rest, and is summed over 643 inequivalent k-points in r²SCAN, which the program refined. With G₁ and G₂ the perfect crystals' ballistic conductances, the specific resistance is 1/G − (1/G₁ + 1/G₂)/2, a formula that takes the arriving electrons' directions to be randomised. 1 fΩ m² is 10⁻¹⁵ Ω m². Those sizes and methods are of the cell with 4.06 guests per nm². The clean boundary has the same cutoffs, in its own repeat.", "structure_found_by": "The clean boundary is flat, ordered and at 0 K. 5,180 trials on interatomic potentials, ranked by the learned potential PET-MAD, proposed its forms, at the crystal's own composition. r²SCAN relaxed the best in a periodic bicrystal, whose boundaries are about 14 Å apart, and this is the lowest that ended soundly, or the simplest that ties with it. It was then set between two perfect crystals at r²SCAN's lattice, which were held at the offset of that bicrystal's grains, and r²SCAN relaxed the 20 Å between them again, in a slab with about 7 Å or more of each. At 1.35 guests per nm², a learned potential proposed the guest's sites, r²SCAN relaxed 6 of them, and the lowest sound one was taken. Each denser cell starts from that site in a smaller repeat, with no new search, so it needn't be the lowest form at its coverage, and whether it would form wasn't calculated. Every cell was relaxed as a bicrystal with guests at one of its two boundaries, whose grains could part and slide, and then between perfect crystals as the clean one was. The guests are an ordered array, and not a random one. The dilute guest had no moment over 0.1 μB, so no cell has spin.", "tests": "On 15 ordered grain boundaries in 11 conductors, 25 Å of each crystal in the slab changed the resistance by at most 0.5%. Relaxing a region about 10 Å thicker around each of those boundaries changed its resistance by at most 2%. As a second code, SIESTA with TBtrans repeated 200 of our smaller ordered boundaries in PBEsol, on the same structures and by the same formula. Of those, 95 had a guest, and 183 were drawn at random. It gave no result on 2 more. Our DFT code's whole resistance differed from SIESTA's by a median 1.3%, and by at most 20%. In seven null tests, in which the guest was the host's own atom in a shaken supercell, the resistance came within 1.5% of the clean boundary's, and our margin for a real change is twice that. Without the refined run, what the guests add in the main method moved by a median 0.2% of the clean boundary's resistance, and by at most 3%, in 51 cells of 19 cases. A null test at copper's coherent twin was then 3.6% off, so without that run the margin is 7% at a boundary that reflects under a tenth.", "lab_check": "We found no usable measurement of what a known amount of an impurity adds to a boundary's resistance. On elemental metals' clean boundaries this method missed its lab check, as in earlier studies, since real polycrystals resisted up to several times as much.", "doubts": ["Some of these results are doubtful; see the notes after them."], "the_dilute_site": {"about": "In r²SCAN, PBEsol and RPBE, on r²SCAN's structures, scaled to each method's lattice, at a fixed length and at 0 K. A negative energy favours the boundary over the guest's lowest such site in the bulk. In 20 tests, twice the area moved such an energy by about 0.04 eV on average (3 to 6% of the mean size), and by 0.2 eV at most. The lab check above isn't of these energies.", "sort": "in place of Al", "distance_from_the_boundary's_plane_A": 1.99, "segregation_energy_eV": {"r²SCAN": -0.78, "PBEsol": -0.7, "RPBE": -0.64}}, "by_coverage": [{"guests_per_nm2": 1.35, "guests'_spacing_along_their_rows_and_between_those_A": [8.6, 8.6], "doubts": ["Some of these results are doubtful; see the notes after them."], "results": {"r²SCAN": {"specific_resistance_fOhm_m2": 1.21, "conductance_per_fOhm_m2": 0.4635, "perfect_crystal's_ballistic_conductance_per_fOhm_m2": 1.06, "percent_of_channels_reflected": 56.3, "program's_estimate_of_the_k_sum's_error_in_the_conductance_percent": 0.7}, "PBEsol": {"specific_resistance_fOhm_m2": 1.16, "conductance_per_fOhm_m2": 0.4754, "perfect_crystal's_ballistic_conductance_per_fOhm_m2": 1.07, "percent_of_channels_reflected": 55.4, "program's_estimate_of_the_k_sum's_error_in_the_conductance_percent": 0.8}, "LAK": {"specific_resistance_fOhm_m2": 1.28, "conductance_per_fOhm_m2": 0.4502, "perfect_crystal's_ballistic_conductance_per_fOhm_m2": 1.06, "percent_of_channels_reflected": 57.5, "program's_estimate_of_the_k_sum's_error_in_the_conductance_percent": 0.7}}, "clean_boundary's_specific_resistance_fOhm_m2": {"r²SCAN": 1.11, "PBEsol": 1.06, "LAK": 1.18}, "added_resistance_fOhm_m2": {"r²SCAN": 0.1, "PBEsol": 0.1, "LAK": 0.1}, "added_as_percent_of_the_clean": {"r²SCAN": 9, "PBEsol": 10, "LAK": 8}, "agreement": "All 3 methods with a value have it raise the resistance, by 8% to 10%.", "in_r²SCAN": {"guest's_neighbours_within_1.25_times_its_shortest_bonds_A": {"Ni": [2.46, 2.46, 2.48, 2.48, 2.55, 2.61, 2.83], "Al": [2.67, 2.84, 2.84, 2.86, 3.02, 3.02]}, "widening_over_the_clean_boundary_A": -0.01, "grains'_slide_from_the_start_A": 0.05, "largest_change_in_a_distance_under_3.5_A_from_the_start_A": 0.03, "guest's_Bader_charge_e": 0.03}, "notes_on_the_results": {"doubts": ["In r²SCAN and PBEsol and LAK this cell or the clean one lacks the second, refined self-consistent run, so their difference is less sure."]}}, {"guests_per_nm2": 4.06, "guests'_spacing_along_their_rows_and_between_those_A": [4.0, 6.1], "doubts": ["Some of these results are doubtful; see the notes after them."], "results": {"r²SCAN": {"specific_resistance_fOhm_m2": 1.54, "conductance_per_fOhm_m2": 0.403, "perfect_crystal's_ballistic_conductance_per_fOhm_m2": 1.06, "percent_of_channels_reflected": 61.9, "program's_estimate_of_the_k_sum's_error_in_the_conductance_percent": 0.7}, "PBEsol": {"specific_resistance_fOhm_m2": 1.52, "conductance_per_fOhm_m2": 0.4068, "perfect_crystal's_ballistic_conductance_per_fOhm_m2": 1.06, "percent_of_channels_reflected": 61.8, "program's_estimate_of_the_k_sum's_error_in_the_conductance_percent": 0.6}, "LAK": {"specific_resistance_fOhm_m2": 1.58, "conductance_per_fOhm_m2": 0.3961, "perfect_crystal's_ballistic_conductance_per_fOhm_m2": 1.06, "percent_of_channels_reflected": 62.5, "program's_estimate_of_the_k_sum's_error_in_the_conductance_percent": 0.7}}, "clean_boundary's_specific_resistance_fOhm_m2": {"r²SCAN": 1.11, "PBEsol": 1.06, "LAK": 1.18}, "added_resistance_fOhm_m2": {"r²SCAN": 0.42, "PBEsol": 0.46, "LAK": 0.4}, "added_as_percent_of_the_clean": {"r²SCAN": 38, "PBEsol": 43, "LAK": 34}, "agreement": "All 3 methods with a value have it raise the resistance, by 34% to 43%.", "in_r²SCAN": {"guest's_neighbours_within_1.25_times_its_shortest_bonds_A": {"Ni": [2.45, 2.45, 2.46, 2.46, 2.56, 2.57, 2.85], "Al": [2.69, 2.82, 2.82, 2.93, 2.98, 2.98]}, "widening_over_the_clean_boundary_A": -0.06, "grains'_slide_from_the_start_A": 0.24, "largest_change_in_a_distance_under_3.5_A_from_the_start_A": 0.12, "guest's_Bader_charge_e": 0.09}, "notes_on_the_results": {"doubts": ["In r²SCAN and PBEsol and LAK this cell or the clean one lacks the second, refined self-consistent run, so their difference is less sure."]}}], "the_boundary": {"about": "In r²SCAN, for the clean boundary in the periodic bicrystal. A bond joins unlike atoms within 3.1 Å. An atom is disturbed if its neighbours lie, as a root mean square, over a tenth of the shortest bond from their places in either grain.", "lattice_constants_A": [2.864, 2.864, 2.864], "energy_J_m2": 1.198, "excess_volume_A3_per_A2": 0.5, "repeat's_area_A2": 24.6, "the_boundary's_plane_is": "no mirror or glide plane", "disturbed_atoms_per_nm2": 61.0, "net_bonds_missing_per_nm2": 24.4, "shortest_distances_A": {"bicrystal": {"Al–Al": 2.65, "Al–Ni": 2.34, "Ni–Ni": 2.4}, "bulk": {"Al–Al": 2.86, "Al–Ni": 2.48, "Ni–Ni": 2.86}}}, "structure_at_4.06_guests_per_nm2": {"guest's_place_among_the_atoms_between_counted_from_0": 15, "repeat_in_the_plane_A": [[4.05, 0.0, 0.0], [2.025, 6.075, 0.0]], "lower_crystal": {"fills_the_heights_below_A": 4.283, "vectors_A": [[4.05, 0.0, 0.0], [-2.025, 6.075, 0.0], [0.0, -2.7, 0.9546]], "atoms_A": [["Ni", 2.024, 4.906, 4.522], ["Al", 2.024, 4.231, 6.908]]}, "atoms_between_A": [["Ni", 2.024, 4.912, 4.525], ["Al", 4.049, 3.565, 4.998], ["Ni", 2.024, 2.216, 5.465], ["Al", 4.049, 0.861, 5.955], ["Ni", 4.049, 5.588, 6.438], ["Al", 2.024, 4.232, 6.92], ["Ni", 4.049, 2.898, 7.37], ["Al", 2.024, 1.552, 7.84], ["Ni", 4.049, 0.171, 8.34], ["Al", 4.049, 4.912, 8.83], ["Ni", 2.024, 3.55, 9.373], ["Al", 4.049, 2.173, 9.771], ["Ni", 2.024, 0.941, 10.152], ["Al", 2.024, 5.608, 10.789], ["Ni", 4.049, 4.086, 11.167], ["W", 2.024, 2.87, 11.846], ["Ni", 4.049, 1.572, 12.289], ["Ni", 2.024, 0.073, 12.387], ["Al", 2.024, 5.506, 13.498], ["Al", 4.049, 3.627, 13.649], ["Al", 2.024, 1.55, 14.194], ["Ni", 2.024, 3.759, 15.043], ["Ni", 4.049, 5.44, 15.186], ["Al", 4.049, 0.287, 16.078], ["Ni", 2.024, 1.668, 16.563], ["Al", 4.049, 3.134, 16.561], ["Ni", 2.024, 4.278, 17.432], ["Al", 4.049, 5.692, 17.823], ["Ni", 4.049, 1.069, 18.335], ["Al", 2.024, 2.362, 18.847], ["Ni", 4.049, 3.711, 19.246], ["Al", 2.024, 5.081, 19.735], ["Ni", 2.024, 0.351, 20.222], ["Al", 4.048, 1.698, 20.72], ["Ni", 2.024, 3.065, 21.195], ["Al", 4.048, 4.402, 21.647], ["Ni", 2.024, 5.737, 22.139], ["Al", 2.024, 1.022, 22.612], ["Ni", 4.048, 2.374, 23.09], ["Al", 2.024, 3.722, 23.575]], "upper_crystal": {"fills_the_heights_above_A": 23.807, "vectors_A": [[-4.05, 0.0, 0.0], [2.025, -6.075, 0.0], [0.0, 2.7, 0.9546]], "atoms_A": [["Ni", 4.048, 1.023, 18.318], ["Al", 4.048, 1.698, 20.705]]}}, "notes_on_the_results": {"doubts": ["Few or none of the search's random starts led straight to this form, so a lower one may well exist."]}, "run_times": ["r²SCAN relaxation between two leads, in our DFT code (70 atoms): 10 s on one H200.", "r²SCAN relaxation of a bicrystal and its third vector, in our DFT code, 2 runs (168 atoms): 56 to 129 s each on 32 vCPUs (AMD EPYC, AMD EPYC 9755).", "r²SCAN relaxation between two leads, in our DFT code, 2 runs (70 to 210 atoms): 72 to 877 s each on 32 vCPUs (AMD EPYC, Intel Xeon).", "r²SCAN transmission in our DFT code (306 atoms): 212 s on one H100.", "PBEsol transmission in our DFT code (306 atoms): 169 s on one H100.", "LAK transmission in our DFT code (306 atoms): 625 s on one H100.", "r²SCAN transmission in our DFT code, 2 runs (102 atoms): 524 to 624 s each on 32 vCPUs (AMD EPYC, AMD EPYC 9755).", "PBEsol transmission in our DFT code, 2 runs (102 atoms): 582 to 684 s each on 32 vCPUs (Intel Xeon).", "LAK transmission in our DFT code, 2 runs (102 atoms): 718 to 768 s each on 32 vCPUs (AMD EPYC, Intel Xeon).", "r²SCAN relaxation of a bicrystal and its third vector, in our DFT code, 2 runs (56 atoms): 34 to 84 s each on 16 vCPUs (Intel Xeon 6975P-C)."]}